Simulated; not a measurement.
{"formula": "Y4PtS2", "space_group": "Cmcm", "property": "plasma frequency and Fermi velocity", "method": {"name": "r²SCAN", "program": "The DFT code and BoltzTraP2 26.3.1", "known_error": "In our tests on 28 metals, its plasma frequencies missed the measured ones by 13% in the median and were mostly too high, most of all in the magnets Fe and FeSn, at 1.7 and 2.6 times the measured."}, "notes": ["BoltzTraP2 interpolated the bands from 134 irreducible k-points. The sums over the Fermi surface are at 300 K, without spin–orbit coupling. The plasma frequency is Drude's, unscreened. All electrons are taken to have one mean free path λ, which isn't calculated. Correlations that make electrons heavier are left out.", "These are the figures of the magnetic order that is given, and can change much with that order."], "caution": "The crystal's structure or ground state is in some doubt; see the notes after the results.", "values": {"plasma_frequency_eV": 2.48, "rms_fermi_velocity_1e5_m_per_s": 3.52, "resistivity_times_mean_free_path_1e-16_ohm_m2": 30.1, "lowest_plasma_frequency_eV": 1.5, "highest_plasma_frequency_eV": 3.48, "resistivity_times_mean_free_path_along_best_axis_1e-16_ohm_m2": 16.3, "resistivity_times_mean_free_path_along_worst_axis_1e-16_ohm_m2": 63.2, "spin_polarisation_of_current_percent": -19}, "structure": {"cell": {"a": 3.829, "b": 12.783, "c": 13.631}, "sites": [["Y", "4a", 0, 0, 0], ["Y", "4c", 0, 0.4473, 0.25], ["Y", "8f", 0, 0.2821, 0.6246], ["Pt", "4c", 0, 0.1099, 0.25], ["S", "8f", 0, 0.3618, 0.0614]], "relaxed_in": "r²SCAN", "starting_structure": "a calculated one from the Alexandria database"}, "ground_state": {"method": "r²SCAN", "program": "dft", "energy_above_hull_meV_per_atom": 13, "magnetic_order": "ferromagnetic", "kind_of_order_is_decided_in_this_method": false}, "notes_on_the_results": {"notes": ["The plasma frequency is 3.48 eV along a, 2.02 along b and 1.50 along c, with a root mean square of 2.48.", "The resistivity times λ is 16.3 × 10⁻¹⁶ Ω m² along a, 44.3 along b and 63.2 along c, with a harmonic mean of 30.1.", "The mean plasma frequency is 1.58 eV for the majority spin and 1.91 eV for the minority spin, which add in squares. In these sums the two spins have 0.21 and 0.24 states per eV and atom, with root-mean-square velocities of 3.26 and 3.73 × 10⁵ m/s. With one relaxation time, the current's spin polarisation is 19%, in favour of the minority spin.", "The remaining notes are on the crystal's structure and ground state.", "The magnetic order is undecided, since the lowest states are too close to rank with confidence. DFT often gives a metal weak moments that the real one lacks, so this one's may not be real."]}, "run_times": {"this_property": ["r²SCAN single point with band energies, 3 runs (14 atoms, 324 k-points, spin-polarised): from 42 s (bands at 54 k-points) to 83 s (bands at 320 k-points) on 16 vCPUs (AMD EPYC), summing to 3.0 min.", "BoltzTraP2, band interpolation and Boltzmann transport, 2 runs (14 atoms): 3 s (15 bands, 54 irreducible k-points) and 3 s (16 bands, 134 irreducible k-points) on 4 vCPUs (AMD EPYC).", "Together these used 48 vCPU-minutes."]}}